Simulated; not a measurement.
{"formula": "Mo3Te4Se2", "space_group": "P-6m2", "property": "relaxed structure and formation energy", "method": {"name": "r²SCAN+rVV10", "program": "dft", "known_error": "On layered crystals in our tests, it missed measured formation enthalpies by 0.08 eV per atom and volumes by 1.9% on average. Its competing phases and elements may have used any of our builds. Put on one zero, their energies agreed within 0.13 meV per atom in nine of ten, but about one magnetic run in fifty ended in another state."}, "notes": ["A learned potential took the relaxation's first steps, and DFT finished it. No distortion of lower symmetry was looked for, except any that an order of spins or orbitals brings, so the crystal may be unstable against one.", "The values with spin–orbit coupling rest on a further run, with no atom moved. All the others leave it out.", "The hull is built from a list of measured and predicted phases of these elements, in the same method. Most of those were relaxed by a learned potential and then loosely by DFT, which in a few left the potential's cell as it was.", "In our tests the cohesive energies of 22 transition metals missed by 0.4 eV per atom on average, and a compound carries its elements' errors in proportion.", "A label such as Mo1 counts that element's sites, in the structure's order.", "The formation energy is relative to bcc Mo, trigonal Te and trigonal Se.", "With spin–orbit coupling a gap in r²SCAN+rVV10 is usually too narrow, so it needn't be nearer the real one than the gap without."], "caution": "Some of these results are doubtful; see the notes after them.", "values": {"formation_energy_eV_per_atom": -0.417, "energy_above_hull_meV_per_atom": 39, "cohesive_energy_eV_per_atom": 4.13, "band_gap_eV": 0.41, "gap_is_direct": true, "least_direct_gap_eV": 0.41, "density_g_per_cm3": 7.15, "volume_Å3_per_atom": 24.67, "magnetic_order": "none", "formation_energy_with_spin_orbit_eV_per_atom": -0.41, "band_gap_with_spin_orbit_eV": 0.29, "least_direct_gap_with_spin_orbit_eV": 0.29, "dimensions_of_bonding": 2, "is_polar": false, "nearest_neighbours_Å": {"Mo–Se": 2.56, "Mo–Te": 2.71}, "neighbours": {"Mo1": "6 Se at 2.56 Å [MoSe₆ trigonal prism]", "Mo2": "6 Te at 2.71 Å [MoTe₆ trigonal prism]", "Te1": "3 Mo at 2.71 Å", "Te2": "3 Mo at 2.71 Å", "Se": "3 Mo at 2.56 Å"}, "shortest_distances_of_other_pairs_Å": {"Mo–Mo": 3.46}, "lowest_mixture_of_other_formulas": [{"formula": "MoTe2", "space_group": "P6_3/mmc", "share_of_atoms": 0.667, "formation_energy_eV_per_atom": -0.306, "structure_is_from": "the Materials Project"}, {"formula": "MoSe2", "space_group": "R3m", "share_of_atoms": 0.333, "formation_energy_eV_per_atom": -0.754, "structure_is_from": "the Materials Project"}], "energy_above_that_mixture_meV_per_atom": 39}, "structure": {"cell": {"a": 3.457, "c": 21.454}, "sites": [["Mo", "1a", 0, 0, 0], ["Mo", "2h", "1/3", "2/3", 0.3162], ["Te", "2g", 0, 0, 0.2311], ["Te", "2g", 0, 0, 0.4014], ["Se", "2h", "1/3", "2/3", 0.0751]], "relaxed_in": "r²SCAN+rVV10", "before_relaxation": {"source": "a calculated one from the Alexandria database", "space_group": "P-6m2", "cell": {"a": 3.474, "c": 22.822}, "sites": [["Mo", "1a", 0, 0, 0], ["Mo", "2h", "1/3", "2/3", 0.315], ["Te", "2g", 0, 0, 0.2343], ["Te", "2g", 0, 0, 0.3957], ["Se", "2h", "1/3", "2/3", 0.0712]]}}, "notes_on_the_results": {"notes": ["With a gap as narrow as this crystal's, r²SCAN+rVV10 can put the wrong valley lowest, as it does in Ge.", "In a separate calculation of its elastic constants at 0 K, a strain lowered the structure's energy, so it came out mechanically unstable. These values are for it undistorted.", "Through its 6 Se, Mo1 shares edges with 6 Mo. Through its 6 Te, Mo2 shares edges with 6 Mo.", "The strongest bonds, judged by their lengths, form layers, and the shortest contact between those is Te–Se at 3.90 Å.", "No moments survive from a start with parallel spins.", "The band gap is direct, at H. The conduction bands are as low at K, to within 0.01 eV.", "Spin–orbit coupling changes the gap by at most a third, and on average narrows the direct gaps by under a third of the least one, so the bands are taken not to be inverted by it.", "In r²SCAN+rVV10, a gap as narrow as this crystal's is often half the real one, or less."]}, "run_times": {"relaxation_and_ground_state": ["The learned potential PET-MAD, first guess at the structure, which DFT may not use (9 atoms): 22 s on 4 vCPUs (AMD EPYC).", "r²SCAN+rVV10 single point, 3 runs (9 atoms): from 12 s (98 k-points) to 19 s (288 k-points) on 4 vCPUs (AMD EPYC), summing to 45 s.", "r²SCAN+rVV10 relaxation, 2 runs (9 atoms): 7 s (242 k-points, 2 steps) and 12 s (162 k-points, 7 steps) on 16 vCPUs (AMD EPYC).", "r²SCAN+rVV10 single point with band energies (9 atoms, 162 k-points, bands at 79 k-points): 11 s on 16 vCPUs (AMD EPYC).", "r²SCAN+rVV10 single point with band energies (9 atoms, 162 k-points, bands at 18 k-points): 18 s on 4 vCPUs (AMD EPYC).", "r²SCAN+rVV10+SOC single point with band energies, 2 runs (9 atoms, 98 k-points): 12 s (with a search for the band edges over many further k-points) and 21 s (bands at 11 k-points) on 16 vCPUs.", "Together these used 22 vCPU-minutes."]}}